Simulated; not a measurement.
{"what": "the N 1s, O 1s and Zn 2p XPS lines at a defect", "defect": "N in place of O", "passivant": "H", "place": "0.2 Å into the amorphous InGaZnO₄ from interface 1, amorphous InGaZnO₄ under amorphous Al₂O₃", "stack": "amorphous Al₂O₃ on amorphous InGaZnO₄", "model": "The clean cell has 270 atoms and is 11.0 × 11.0 Å in the plane. It repeats 14 Å of amorphous InGaZnO₄ and 11 Å of amorphous Al₂O₃, with no vacuum. The periodic stack has 14 Å of amorphous InGaZnO₄ and 11 Å of amorphous Al₂O₃, with two abrupt interfaces and no hydrogen. Both glasses were melted and quenched together, with walls to keep their cations from mixing, on the learned potential NEP89, and then annealed on the learned potential PET-MAD, while a restraint kept the layers from polarising along the normal. This one was chosen from 8 that r²SCAN relaxed, by their energies, gaps, built-in fields and odd coordinations. r²SCAN aged it by keeping whichever of 630 local disturbances lowered it, and relaxed its atoms and its period at a fixed area. The disorder of so small a cell leaves a built-in field of about 0.4 V/nm in the amorphous InGaZnO₄, in r²SCAN. It is one model of many possible local structures.", "method": "XPS binding energies by ΔSCF in VASP 6.6.1, with plane waves to 420 eV and PAW potentials, in the screened hybrid HSE06, the meta-GGA r²SCAN and the GGA PBEsol, each self-consistent. A binding energy is the total energy with one core electron taken from one atom, less the ground state's, with the atoms held. The valence electrons relax about the hole. The hole is spherical and has no spin, and the other core electrons are frozen, so there are no multiplets, spin–orbit splittings, satellites or widths. The structures were relaxed beforehand in our DFT code's HSE06. The runs have the one k-point (¼, ¼, ¼). The electron leaves the cell, and the hole's periodic images are removed by this study's own solution of Komsa and Pasquarello's model, with the layers' calculated optical permittivities. That leaves a lone hole at its nearest interface, with the thick layer on each side going on for ever, and with any layer of under 8.5 Å between them as it is. No layer has free carriers. The defect has the lowest form that a search found near its site, from starts that were built by rule or proposed by learned potentials. It's named as it was built, and its bonds show what it became. Only a few of the added and near atoms have a hole. Most near ones were picked for a bond to an added atom or for the largest change of their potential in our DFT code, so they aren't typical. Each charge has the spin that a search for lower electronic states found in our DFT code, and keeps it with the hole. Of the charges that stayed at the defect, those given are up to three that HSE06 has lowest as the Fermi level crosses the upper half of the gap of amorphous InGaZnO₄, with the one at its top, and the neutral one of a bare O vacancy. None under −4 was tried, and those over +4 only for some impurities and added protons. The defect's own images are removed by that model too, with static permittivities, and its cell is lined up with the clean stack at the far atoms. The PAW files are Al_GW, Ga_d, H, In_d, N, O and Zn. VASP's warning from BRMIX comes once, as a charged cell's run starts from neutral atoms' densities, and is harmless there. Where mixing didn't settle, a run went on by direct minimisation, and any error from FEXCP is that first try's.", "known_errors": "Against measurements, this study's HSE06 values (r²SCAN's at metals) were off on average by 0.32 eV (28.4%) in 55 shifts of atoms at interfaces or defects (with the right sign in 50 of the 51 of 0.3 eV or more), 0.33 eV (12.1%) in 16 shifts between layers (with the right sign in 16 of the 16 of 0.3 eV or more) and 0.42 eV (42% of a typical shift of 1 eV) in 38 lines counted from another element's or from a metal's Fermi level. Our marks are 25% with nine right signs in ten for each of the first two groups, and 0.5 eV for the third. By those, the first misses. Without GeO₂'s values, whose miss led us to change Ge's PAW file, the first group was 0.29 eV (26.6%) off, and the first misses. 49 more measured values have no calculated one. A measured peak's assignment to a bonding is itself often inferred, and some were measured on another shell, as Ga's and Ge's 3d. Of the shifts in the first two groups, O's 12 were 0.50 eV (32.1%) off. As a test of the frozen core, HSE06's shifts between gas molecules were set against all-electron ΔSCF in PySCF: N 1s was, on average over 5 shifts, 0.07 eV (2%) off; O 1s was, on average over 15 shifts, 0.02 eV (1%) off; Zn 2p was, on average over 2 shifts, 0.07 eV (5%) too small. In r²SCAN, a cell of twice the area moved six shifts in three clean stacks by up to 0.04 eV (4% of a shift of 1 eV), and a 4 × 4 mesh of k-points by up to 0.01. A shift between two layers includes this model's interface dipole. Its error can only be judged from the band offsets, which have the functional's own error too. In our DFT code's HSE06 its barrier for holes from amorphous InGaZnO₄ into amorphous Al₂O₃, as a mean over its interfaces, is 1.21 eV (127%) under one laboratory's measurement, and has the opposite sign, so which side's band edge is the higher is probably wrong here. Over this study's defects the size checks average 0.02, 0.03 and 0.07 eV at charges 0, ±1 and ±2 (about 9, 3 and 6% of the initial-state changes), though far-reaching forms have none. At ±3 and ±4, where few have one, the correction for the defect's images averages 0.4 eV (25%). No higher charge has one, so those are the least sure. ", "notes": ["With the defect in charge +6, O266 lies 2.3 Å from its own site in the clean stack; N271 lies 3.6 Å from the site of O216, on which it was put; 33 bonds beyond the defect's own atoms have formed or broken, so the changes include a rearrangement of the stack. ", "With the defect in charge +5, O266 lies 2.6 Å from its own site in the clean stack; N271 lies 3.7 Å from the site of O216, on which it was put; 31 bonds beyond the defect's own atoms have formed or broken, so the changes include a rearrangement of the stack.", "With the defect in charge 0, 5 bonds beyond the defect's own atoms have formed or broken, so the changes include a rearrangement of the stack.", "An unpaired electron splits the lines of the atoms that it lies on, and the values are of the mean.", "No value is given where it wasn't run, as r²SCAN's hole had drawn electrons into an empty level. That is so in HSE06 for N271 in charge +6 and N271 in charge +5.", "No value is given where the hole pulls an empty level under the filled ones, and draws electrons into it, which sudden photoemission need not do. That is so in r²SCAN and PBEsol for N271 in charge +6, O266 in charge +6, N271 in charge +5 and O266 in charge +5.", "No value is given where a run didn't converge or gave no result. That is so in HSE06 for O266 in charge +6."], "conventions": "A shift is positive where the binding energy is higher, and counts from a layer's mean line in the clean stack: O 1s and Zn 2p from that of the amorphous InGaZnO₄ and O 1s from that of the amorphous Al₂O₃. A mean line is that of the layer's regular inner atoms, with their mean initial state and the mean screening of up to three of them. A shift's initial-state part is that of the core's Kohn–Sham level in the ground state, and its final-state part is the rest, which comes from how the hole is screened. Where both layers have an element, each atom's shift counts from the layer in which it lies. No shift between the two layers is given, since this model's interface dipole is probably far from a real stack's. Each binding energy is calculated as a difference from the same line in a gas, and put on an absolute scale by the measured N 1s at 405.56 eV in NH₃ (as given in Huang, J. Chem. Theory Comput., 20, 7990, 2024), O 1s at 539.9 eV in H₂O (as given in Huang, J. Chem. Theory Comput., 20, 7990, 2024) and Zn 2p₃/₂ at 1029.1 eV in Zn (as given in J. Chem. Phys., 68, 696, 1978). A shift uses no measured value. The valence edge of amorphous InGaZnO₄ is its bulk's, at the layer's middle in the clean stack, in each functional's own bands, and a crystal's includes spin–orbit coupling. Its distance from this cell's last filled level is our DFT code's, with r²SCAN's for PBEsol. A measurement from the Fermi level is higher by that level's height over the edge. An IAO charge is an atom's charge in our DFT code's intrinsic atomic orbitals, in HSE06, without the hole. Atoms keep their numbers in the clean stack. A depth counts from the plane that divides two layers, which an interface's own atoms can lie on either side of. Interface 1 is amorphous InGaZnO₄ under amorphous Al₂O₃. Interface 2 is amorphous InGaZnO₄ over amorphous Al₂O₃. Added atoms follow the last. A change is an atom's binding energy with the defect, less its own in the clean stack. Places in Å count from the defect's centre, with z across the layers. In the model of the images the defect is three Gaussian charges of either sign, at that centre and 4 Å above and below it, which add up to its own and are fitted to the far atoms' levels.", "mean_lines_of_the_clean_stack": [{"line": "Zn 2p", "layer": "amorphous InGaZnO₄", "inner_atoms": 12, "of_which_a_hole_counts_in_the_mean": 3, "shift_eV": "the zero", "Zn 2p₃/₂ binding energy from the valence edge of amorphous InGaZnO₄, eV": {"HSE06": 1019.09, "r²SCAN": 1019.77, "PBEsol": 1019.91}, "standard_deviation_of_their_initial_state_shifts_in_PBEsol_eV": 0.21, "slope_of_the_layer's_initial_state_shifts_along_z_in_PBEsol_eV_per_nm": -0.08, "part of the line that is screening by the other layers, in the continuum model, eV": 0.03}, {"line": "O 1s", "layer": "amorphous InGaZnO₄", "inner_atoms": 45, "of_which_a_hole_counts_in_the_mean": 3, "shift_eV": "the zero", "O 1s binding energy from the valence edge of amorphous InGaZnO₄, eV": {"HSE06": 527.74, "r²SCAN": 528.57, "PBEsol": 528.93}, "standard_deviation_of_their_initial_state_shifts_in_PBEsol_eV": 0.34, "slope_of_the_layer's_initial_state_shifts_along_z_in_PBEsol_eV_per_nm": -0.08, "part of the line that is screening by the other layers, in the continuum model, eV": 0.02}, {"line": "O 1s", "layer": "amorphous Al₂O₃", "inner_atoms": 40, "of_which_a_hole_counts_in_the_mean": 3, "shift_eV": "the zero", "standard_deviation_of_their_initial_state_shifts_in_PBEsol_eV": 0.42, "slope_of_the_layer's_initial_state_shifts_along_z_in_PBEsol_eV_per_nm": 0.22, "part of the line that is screening by the other layers, in the continuum model, eV": -0.05}], "the_same_atoms_in_the_clean_stack": [{"atom": "O85", "place": "3.8 Å into the amorphous InGaZnO₄ from interface 1", "bonds_angstrom": {"Ga6": 1.867, "Ga18": 1.886, "Ga13": 1.954}, "bond_angles_degrees": [106, 108, 112], "iao_charge": -0.78, "O 1s shift, eV": {"HSE06": 0.53, "r²SCAN": 0.52, "PBEsol": 0.51}, "parts_of_PBEsol's_shift_eV": {"initial_state": 0.19, "final_state": 0.32}}, {"atom": "O266", "place": "2.2 Å into the amorphous InGaZnO₄ from interface 1", "bonds_angstrom": {"Ga6": 1.927, "Ga3": 2.001, "Zn47": 2.06, "Zn59": 2.128}, "iao_charge": -1.01, "O 1s shift, eV": {"HSE06": -0.22, "r²SCAN": -0.19, "PBEsol": -0.14}, "parts_of_PBEsol's_shift_eV": {"initial_state": -0.27, "final_state": 0.13}}, {"atom": "Zn47", "place": "0.8 Å into the amorphous InGaZnO₄ from interface 1", "bonds_angstrom": {"O246": 1.883, "O216": 1.945, "O266": 2.06, "O226": 2.086}, "iao_charge": 1.54, "Zn 2p shift, eV": {"HSE06": -0.39, "r²SCAN": -0.34, "PBEsol": -0.26}, "parts_of_PBEsol's_shift_eV": {"initial_state": -0.41, "final_state": 0.15}}], "with_the_defect": [{"charge": "+6", "net_spin_moment_mu_B": 0, "Fermi levels at which our DFT code's HSE06 has it lowest of the charges that stayed at the defect, in eV over the valence edge of amorphous InGaZnO₄ where that layer comes nearest, in a gap of 2.62 eV": [0.0], "place": "3.7 Å into the amorphous InGaZnO₄ from interface 1", "new_bonds_angstrom": {"Ga6–O78": 1.82, "Ga11–O246": 1.88, "Ga13–O140": 1.94, "Ga18–O193": 1.89, "In29–O203": 2.31, "Zn44–O104": 2.08, "Zn47–O268": 1.91, "Zn57–O247": 2.07, "Zn58–O257": 2.05, "Zn59–N271": 2.24, "Zn60–O64": 2.01, "Zn60–O126": 1.95, "O85–H272": 1.0, "Al146–O213": 2.17, "O224–N271": 1.25, "O266–N271": 1.22}, "broken_bonds_angstrom": {"Ga3–O266": 4.17, "Ga6–O224": 2.93, "Ga6–O266": 3.72, "Ga12–O268": 2.74, "Ga13–O258": 3.07, "Ga18–O78": 3.91, "In25–O106": 3.09, "In29–O104": 3.22, "In36–O242": 2.58, "In40–O246": 4.38, "Zn44–O138": 2.58, "Zn47–O266": 4.06, "Zn50–O224": 2.89, "Zn57–O140": 3.68, "Zn58–O243": 2.96, "Zn59–O266": 3.09, "Zn60–O68": 3.48, "Zn60–O129": 3.74, "Zn60–O140": 3.56}, "atoms_with_a_hole": [{"atom": "N271", "which": "added", "place": "3.4 Å into the amorphous InGaZnO₄ from interface 1", "bonds_angstrom": {"O266": 1.222, "O224": 1.248, "Zn59": 2.236}, "bond_angles_degrees": [117, 120, 124], "iao_charge": 0.25}, {"atom": "O85", "which": "bonded to the added H", "place": "4.1 Å into the amorphous InGaZnO₄ from interface 1", "bonds_angstrom": {"H272": 1.002, "Ga6": 1.945, "Ga18": 1.966, "Ga13": 2.118}, "iao_charge": -0.69, "O 1s shift, eV": {"HSE06": 3.87, "r²SCAN": 3.79, "PBEsol": 3.53}, "parts_of_PBEsol's_shift_eV": {"initial_state": 2.8, "final_state": 0.73}, "change_eV": {"HSE06": 3.34, "r²SCAN": 3.27, "PBEsol": 3.01}, "parts_of_PBEsol's_change_eV": {"initial_state": 2.61, "final_state": 0.4}}, {"atom": "O266", "which": "bonded to the added N", "place": "3.3 Å into the amorphous InGaZnO₄ from interface 1", "bonds_angstrom": {"N271": 1.222}, "iao_charge": -0.32}, {"atom": "Zn47", "which": "3.9 Å from the defect's centre", "place": "0.4 Å into the amorphous InGaZnO₄ from interface 1", "bonds_angstrom": {"O246": 1.852, "O268": 1.913, "O226": 1.987}, "bond_angles_degrees": [79, 129, 142], "iao_charge": 1.53, "Zn 2p shift, eV": {"HSE06": 2.25, "r²SCAN": 2.21, "PBEsol": 2.12}, "parts_of_PBEsol's_shift_eV": {"initial_state": 2.09, "final_state": 0.03}, "change_eV": {"HSE06": 2.64, "r²SCAN": 2.55, "PBEsol": 2.38}, "parts_of_PBEsol's_change_eV": {"initial_state": 2.5, "final_state": -0.12}}], "near_atoms_angstrom": {"O266": [0.64, -0.42, 0.31], "H272": [-0.76, -0.79, -0.24], "N271": [0.76, 0.79, 0.24], "O224": [0.05, 1.38, -0.59], "O85": [-1.71, -1.08, -0.43], "Ga6": [-2.69, 0.46, -1.09], "O246": [-1.47, -1.1, 2.41], "O75": [1.65, 0.1, -2.58], "Ga18": [-2.09, -2.3, 1.07], "O245": [0.23, -2.7, -1.88], "Zn59": [2.24, 1.96, 1.44], "Zn43": [0.5, -3.53, -0.11], "Ga13": [-1.66, -2.35, -2.12], "O138": [0.16, 3.26], "Zn56": [3.08, 1.06, -1.54], "O112": [2.99, 0.34, 2.0], "O193": [-0.58, -3.32, 1.56], "In38": [0.66, 3.61, -0.76], "O241": [2.63, 2.66, -0.39], "Zn47": [-2.03, 0.45, 3.25]}, "PBEsol's initial-state changes of the near atoms' lines, with no hole, eV": {"O266 1s": 3.58, "O224 1s": 3.83, "O85 1s": 2.61, "O246 1s": 2.55, "O75 1s": 1.33, "Ga18 2p": 2.08, "O245 1s": 1.01, "Zn59 2p": 1.34, "Zn43 2p": 1.2, "Ga13 2p": 1.39, "O138 1s": 1.41, "Zn56 2p": 1.28, "O193 1s": 1.96, "In38 3d": 1.26, "O241 1s": 1.38}}, {"charge": "+5", "net_spin_moment_mu_B": 1, "hirshfeld_spins_in_dft's_HSE06": {"O224": 0.24, "O266": 0.12, "N271": 0.55}, "place": "3.7 Å into the amorphous InGaZnO₄ from interface 1", "new_bonds_angstrom": {"Ga6–O78": 1.84, "Ga6–O258": 1.82, "Ga11–O246": 1.88, "Ga13–O140": 1.96, "Ga18–O193": 1.91, "In29–O203": 2.37, "Zn44–O104": 2.08, "Zn47–O268": 1.91, "Zn57–O247": 2.09, "Zn58–O257": 2.07, "Zn59–N271": 2.11, "Zn60–O64": 2.02, "Zn60–O126": 1.96, "O224–N271": 1.3, "O266–N271": 1.36, "O266–H272": 1.02}, "broken_bonds_angstrom": {"Ga3–O266": 4.34, "Ga6–O224": 2.85, "Ga6–O266": 3.62, "Ga12–O268": 2.74, "Ga13–O258": 3.06, "Ga18–O78": 3.86, "In25–O106": 2.97, "In29–O104": 3.17, "In36–O242": 2.73, "In40–O246": 4.31, "Zn44–O138": 2.54, "Zn47–O266": 4.28, "Zn50–O224": 2.79, "Zn57–O140": 3.61, "Zn58–O243": 2.86, "Zn59–O266": 3.1, "Zn60–O68": 3.48, "Zn60–O129": 3.68, "Zn60–O140": 3.43}, "atoms_with_a_hole": [{"atom": "N271", "which": "added", "place": "3.5 Å into the amorphous InGaZnO₄ from interface 1", "bonds_angstrom": {"O224": 1.305, "O266": 1.359, "Zn59": 2.11}, "bond_angles_degrees": [112, 122, 125], "iao_charge": -0.02}, {"atom": "O85", "which": "2.3 Å from the defect's centre", "place": "4.1 Å into the amorphous InGaZnO₄ from interface 1", "bonds_angstrom": {"Ga6": 1.879, "Ga18": 1.897, "Ga13": 1.981}, "bond_angles_degrees": [104, 106, 128], "iao_charge": -0.76, "O 1s shift, eV": {"HSE06": 2.03, "r²SCAN": 2.0, "PBEsol": 1.93}, "parts_of_PBEsol's_shift_eV": {"initial_state": 1.59, "final_state": 0.34}, "change_eV": {"r²SCAN": 1.48, "PBEsol": 1.42}, "parts_of_PBEsol's_change_eV": {"initial_state": 1.4, "final_state": 0.02}}, {"atom": "O266", "which": "bonded to the added H and N", "place": "3.6 Å into the amorphous InGaZnO₄ from interface 1", "bonds_angstrom": {"H272": 1.017, "N271": 1.359}, "bond_angles_degrees": [106], "iao_charge": -0.41, "O 1s shift, eV": {"HSE06": 3.67}, "change_eV": {"HSE06": 3.89}}, {"atom": "Zn47", "which": "4.0 Å from the defect's centre", "place": "0.4 Å into the amorphous InGaZnO₄ from interface 1", "bonds_angstrom": {"O246": 1.844, "O268": 1.909, "O226": 1.994}, "bond_angles_degrees": [78, 128, 144], "iao_charge": 1.53, "Zn 2p shift, eV": {"HSE06": 1.99, "r²SCAN": 1.96, "PBEsol": 1.82}, "parts_of_PBEsol's_shift_eV": {"initial_state": 1.89, "final_state": -0.07}, "change_eV": {"HSE06": 2.38, "r²SCAN": 2.3, "PBEsol": 2.08}, "parts_of_PBEsol's_change_eV": {"initial_state": 2.31, "final_state": -0.23}}], "near_atoms_angstrom": {"O266": [0.45, -0.57, 0.07], "N271": [0.51, 0.78, 0.21], "H272": [-0.51, -0.78, -0.21], "O224": [-0.24, 1.39, -0.67], "O85": [-1.94, -1.17, -0.47], "O75": [0.02, -2.63], "Zn59": [1.9, 1.83], "Ga6": [-2.87, 0.37, -1.04], "O246": [-1.72, -1.16, 2.42], "In36": [1.88, -1.85, -1.82], "Zn56": [2.76, -1.53], "O112": [2.68, 0.22, 2.0], "Ga18": [-2.32, -2.3, 1.0], "O245": [-0.02, -2.87, -1.9], "O241": [2.37, -0.4], "O138": [-0.12, 3.23, 1.51], "In38": [0.36, 3.52, -0.79], "Zn43": [0.25, -3.62, -0.08], "Ga13": [-1.94, -2.35, -2.06], "Zn47": [-2.27, 0.4, 3.23]}, "PBEsol's initial-state changes of the near atoms' lines, with no hole, eV": {"O266 1s": 2.95, "O224 1s": 2.85, "O85 1s": 1.4, "O75 1s": 1.07, "Zn59 2p": 0.99, "Ga6 2p": 1.02, "O246 1s": 2.23, "In36 3d": 1.03, "Zn56 2p": 0.98, "O112 1s": 1.2, "Ga18 2p": 1.58, "O245 1s": 0.81, "O241 1s": 1.0, "O138 1s": 1.11, "In38 3d": 0.94, "Zn43 2p": 1.0, "Ga13 2p": 1.0}}, {"charge": "0", "net_spin_moment_mu_B": 0, "place": "0.7 Å into the amorphous InGaZnO₄ from interface 1", "new_bonds_angstrom": {"Ga11–N271": 1.92, "Zn47–O240": 2.08, "Zn47–N271": 2.02, "O82–Al176": 2.24, "Al179–N271": 2.2, "Al192–N271": 2.08, "N271–H272": 1.03}, "broken_bonds_angstrom": {"Zn47–O266": 3.28, "O82–Al149": 2.57, "O98–Al192": 2.3}, "atoms_with_a_hole": [{"atom": "N271", "which": "added", "place": "0.3 Å into the amorphous InGaZnO₄ from interface 1", "bonds_angstrom": {"H272": 1.031, "Ga11": 1.923, "Zn47": 2.015, "Al192": 2.081, "Al179": 2.196}, "iao_charge": -1.08, "N 1s binding energy from the valence edge of amorphous InGaZnO₄, eV": {"HSE06": 394.66, "r²SCAN": 395.43, "PBEsol": 395.87}}, {"atom": "O85", "which": "3.5 Å from the defect's centre", "place": "3.9 Å into the amorphous InGaZnO₄ from interface 1", "bonds_angstrom": {"Ga6": 1.87, "Ga18": 1.884, "Ga13": 1.951}, "bond_angles_degrees": [103, 109, 113], "iao_charge": -0.79, "O 1s shift, eV": {"HSE06": 0.49, "r²SCAN": 0.48, "PBEsol": 0.49}, "parts_of_PBEsol's_shift_eV": {"initial_state": 0.17, "final_state": 0.32}, "change_eV": {"HSE06": -0.04, "r²SCAN": -0.03, "PBEsol": -0.02}, "parts_of_PBEsol's_change_eV": {"initial_state": -0.02, "final_state": 0.0}}, {"atom": "O266", "which": "2.3 Å from the defect's centre", "place": "2.3 Å into the amorphous InGaZnO₄ from interface 1", "bonds_angstrom": {"Ga6": 1.885, "Ga3": 1.968, "Zn59": 2.034}, "bond_angles_degrees": [92, 120, 123], "iao_charge": -0.95, "O 1s shift, eV": {"HSE06": -0.57, "r²SCAN": -0.53, "PBEsol": -0.45}, "parts_of_PBEsol's_shift_eV": {"initial_state": -0.65, "final_state": 0.2}, "change_eV": {"HSE06": -0.35, "r²SCAN": -0.35, "PBEsol": -0.32}, "parts_of_PBEsol's_change_eV": {"initial_state": -0.38, "final_state": 0.06}}, {"atom": "Zn47", "which": "bonded to the added N", "place": "0.2 Å into the amorphous InGaZnO₄ from interface 1", "bonds_angstrom": {"O246": 1.826, "N271": 2.015, "O226": 2.069, "O240": 2.082}, "iao_charge": 1.53, "Zn 2p shift, eV": {"HSE06": 0.05, "r²SCAN": 0.1, "PBEsol": 0.17}, "parts_of_PBEsol's_shift_eV": {"initial_state": 0.2, "final_state": -0.03}, "change_eV": {"HSE06": 0.44, "r²SCAN": 0.43, "PBEsol": 0.43}, "parts_of_PBEsol's_change_eV": {"initial_state": 0.61, "final_state": -0.18}}], "near_atoms_angstrom": {"N271": [-0.01, -0.24, 0.45], "H272": [0.01, 0.24, -0.46], "Zn47": [-2.02, -0.03, 0.52], "Ga11": [0.19, -2.14, 0.23], "Al179": [2.18, -0.22, 0.6], "Al192": [0.06, 1.18, 1.98], "O266": [-0.15, 1.68, -1.57], "O112": [2.42, 0.2, -1.08], "O62": [1.83, 1.26, 1.56], "O106": [2.03, -2.04, 0.41], "O226": [-1.72, 1.41, 1.98], "O246": [-2.92, -0.07, -1.06], "Zn59": [1.86, 1.98, -1.54], "O215": [0.02, -0.22, 3.21], "Ga6": [-3.11], "O101": [-0.42, -2.82, 1.9], "O85": [-1.2, -0.85, -3.14], "Al164": [-1.13, -1.57, 2.99], "O240": [-2.64, -0.86, 2.33]}, "PBEsol's initial-state changes of the near atoms' lines, with no hole, eV": {"Zn47 2p": 0.61, "Ga11 2p": 0.15, "Al179 2p": 0.1, "Al192 2p": 0.09, "O266 1s": -0.38, "O112 1s": 0.15, "O62 1s": -0.06, "O106 1s": 0.03, "O226 1s": -0.22, "O246 1s": 0.1, "Zn59 2p": -0.11, "O215 1s": -0.01, "Ga6 2p": -0.1, "O101 1s": 0.09, "O85 1s": -0.02, "Al164 2p": 0.21, "O240 1s": 0.98}}], "agreement_of_the_functionals_on_the_changes": {"margin": 0.1, "all methods": {"on_each_atom's_sign": {"agree": 6, "disagree": 0, "too_close_to_tell": 1}, "on_each_pair's_order": {"agree": 21, "disagree": 0}}, "r²SCAN against HSE06": {"on_each_atom's_sign": {"agree": 6, "disagree": 0, "too_close_to_tell": 1}, "on_each_pair's_order": {"agree": 21, "disagree": 0}, "mean_difference": -0.0371, "mean_absolute_difference_as_percent_of_the_mean_size": 2.6, "mean_absolute_difference_in_changes_between_atoms_as_percent_of_their_mean_size": 2.8}, "PBEsol against HSE06": {"on_each_atom's_sign": {"agree": 6, "disagree": 0, "too_close_to_tell": 1}, "on_each_pair's_order": {"agree": 21, "disagree": 0}, "mean_difference": -0.133, "mean_absolute_difference_as_percent_of_the_mean_size": 9.6, "mean_absolute_difference_in_changes_between_atoms_as_percent_of_their_mean_size": 10.7}}, "median minutes for one hole on 32 CPUs, with each functional starting from the last one's orbitals": {"PBEsol": 7.8, "r²SCAN": 6.3, "HSE06": 63.8}, "run_times": ["single points of the ground state in VASP, in PBEsol, then r²SCAN, then HSE06, 4 runs (270 to 271 atoms): 5,201 to 10,156 s each on 32 vCPUs (AMD EPYC, Intel Xeon).", "single points with a core hole in VASP, in PBEsol, then r²SCAN, then HSE06, 22 runs (270 to 271 atoms): 3,110 to 24,368 s each on 32 vCPUs (AMD EPYC, Intel Xeon).", "single points with a core hole in VASP, in PBEsol, then r²SCAN, 3 runs (271 atoms): 3,417 to 5,015 s each on 32 vCPUs (AMD EPYC, Intel Xeon)."]}